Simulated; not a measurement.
{"series": "Bi on Hf's site in different crystals", "what_changes": "the host, in order of its band gap", "about": "These values are gathered from the members' own records, and the series may have further members that aren't given here. A pair of members is compared in the methods that have both. The methods disagree on it if two put it in opposite orders, each by more than any stated margin, and it's otherwise too close to tell if one is within that margin. Signs are counted likewise. A percentage is null where the mean size is within the margin. Agreement between methods doesn't show that they're right.", "quantities": [{"quantity": "the donor level, at which it stops being positive, in eV below the conduction-band bottom", "methods_and_checks": ["Each member is one guest atom in a supercell at one k-point, corrected for the cell's size, and usually by a larger cell in r²SCAN, which in narrow gaps has four. With VASP its structures were searched for in PBEsol and relaxed in r²SCAN, with rVV10 where that is named. The hybrids HSE06 and DD-RSH-CAM, in our DFT code, start mainly from those and from each other's, and r²SCAN's levels are set against HSE06's band edges, so the three aren't independent. Spin–orbit coupling is left out. Where an element has several sites, members may be on different ones. A value that isn't settled is left out, and the members' own records have further doubts. On 104 measured levels r²SCAN was 14% of the gap off on average, which passed our mark. It missed on 3d metals on a site and in Ge. On 105 measured levels HSE06 was 13% of the gap off on average, which passed our mark. It missed on 3d metals on a site, on interstitials and in Ge. On 98 measured levels DD-RSH-CAM was 16% of the gap off on average, which passed our mark. It missed on 3d metals on a site, on interstitials, in Ge, on single acceptors, on interstitial hydrogen and on 3d metals. The tests of the method as it's run here weren't blind: the calculation, and our rules for which values count, were refined after results on those cases had been seen, though nothing was fitted to them. In earlier blind tests against measurement, all three passed our mark on hydrogen and missed it on single donors, and r²SCAN passed it on 3d metals and missed it on single acceptors. A level in the gap is never negative, so the tally of signs says nothing here."], "members": [{"member": "HfS2 (P-3m1)", "note": "None is counted, though there may be one, in each method."}, {"member": "HfZrO4 (Cmmm)", "note": "It is (+1/−1) in each method.", "r²SCAN": 3.41, "HSE06": 3.33, "DD-RSH-CAM": 3.7}, {"member": "HfZrO4 (P-1)", "note": "It is (+1/−1) in each method.", "r²SCAN": 3.44, "HSE06": 3.45, "DD-RSH-CAM": 3.83}, {"member": "HfZrO4 (P2_1)", "note": "It is (+1/−1) in each method.", "r²SCAN": 3.76, "HSE06": 3.75, "DD-RSH-CAM": 4.06}, {"member": "HfO2 (P2_1/c)", "note": "It is (+1/−1) in HSE06 and DD-RSH-CAM.", "r²SCAN": 3.78, "HSE06": 3.68, "DD-RSH-CAM": 4.07}, {"member": "HfO2 (Pca2_1)", "note": "It is (+1/−1) in each method.", "r²SCAN": 4.16, "HSE06": 4.04, "DD-RSH-CAM": 4.38}, {"member": "HfO2 (P4_2/nmc)", "note": "It is (+1/−1) in each method.", "r²SCAN": 4.32, "HSE06": 4.15, "DD-RSH-CAM": 4.5}, {"member": "HfSiO4 (I4_1/amd)", "note": "It isn't settled in r²SCAN. It was also given starting structures that our other runs suggested, which other members may have lacked.", "HSE06": 5.36, "DD-RSH-CAM": 5.99}], "agreement": {"margin": 0.05, "all methods": {"on_each_member's_sign": {"agree": 7, "disagree": 0}, "on_each_pair's_order": {"agree": 19, "disagree": 0, "too_close_to_tell": 2}}, "DD-RSH-CAM against HSE06": {"on_each_member's_sign": {"agree": 7, "disagree": 0}, "on_each_pair's_order": {"agree": 20, "disagree": 0, "too_close_to_tell": 1}, "mean_difference": 0.396, "mean_absolute_difference_as_percent_of_the_mean_size": 10.0, "mean_absolute_difference_in_changes_between_members_as_percent_of_their_mean_size": 13.9}, "r²SCAN against HSE06": {"on_each_member's_sign": {"agree": 6, "disagree": 0}, "on_each_pair's_order": {"agree": 13, "disagree": 0, "too_close_to_tell": 2}, "mean_difference": 0.0783, "mean_absolute_difference_as_percent_of_the_mean_size": 2.2, "mean_absolute_difference_in_changes_between_members_as_percent_of_their_mean_size": 21.0}}}, {"quantity": "the acceptor level, at which it turns negative, in eV above the valence-band top", "methods_and_checks": ["Each member is one guest atom in a supercell at one k-point, corrected for the cell's size, and usually by a larger cell in r²SCAN, which in narrow gaps has four. With VASP its structures were searched for in PBEsol and relaxed in r²SCAN, with rVV10 where that is named. The hybrids HSE06 and DD-RSH-CAM, in our DFT code, start mainly from those and from each other's, and r²SCAN's levels are set against HSE06's band edges, so the three aren't independent. Spin–orbit coupling is left out. Where an element has several sites, members may be on different ones. A value that isn't settled is left out, and the members' own records have further doubts. On 104 measured levels r²SCAN was 14% of the gap off on average, which passed our mark. It missed on 3d metals on a site and in Ge. On 105 measured levels HSE06 was 13% of the gap off on average, which passed our mark. It missed on 3d metals on a site, on interstitials and in Ge. On 98 measured levels DD-RSH-CAM was 16% of the gap off on average, which passed our mark. It missed on 3d metals on a site, on interstitials, in Ge, on single acceptors, on interstitial hydrogen and on 3d metals. The tests of the method as it's run here weren't blind: the calculation, and our rules for which values count, were refined after results on those cases had been seen, though nothing was fitted to them. In earlier blind tests against measurement, all three passed our mark on hydrogen and missed it on single donors, and r²SCAN passed it on 3d metals and missed it on single acceptors. A level in the gap is never negative, so the tally of signs says nothing here."], "members": [{"member": "HfS2 (P-3m1)", "note": "It isn't settled in r²SCAN+rVV10.", "HSE06": 0.3, "DD-RSH-CAM": 0.47}, {"member": "HfZrO4 (Cmmm)", "note": "It is (+1/−1) in each method.", "r²SCAN": 1.89, "HSE06": 2.03, "DD-RSH-CAM": 2.82}, {"member": "HfZrO4 (P-1)", "note": "It is (+1/−1) in each method.", "r²SCAN": 1.94, "HSE06": 2.0, "DD-RSH-CAM": 2.69}, {"member": "HfZrO4 (P2_1)", "note": "It is (+1/−1) in each method.", "r²SCAN": 1.95, "HSE06": 1.99, "DD-RSH-CAM": 2.66}, {"member": "HfO2 (P2_1/c)", "note": "It is (+1/−1) in HSE06 and DD-RSH-CAM.", "r²SCAN": 1.91, "HSE06": 2.04, "DD-RSH-CAM": 2.77}, {"member": "HfO2 (Pca2_1)", "note": "It is (+1/−1) in each method.", "r²SCAN": 1.92, "HSE06": 2.05, "DD-RSH-CAM": 2.74}, {"member": "HfO2 (P4_2/nmc)", "note": "It is (+1/−1) in each method.", "r²SCAN": 2.05, "HSE06": 2.18, "DD-RSH-CAM": 2.84}, {"member": "HfSiO4 (I4_1/amd)", "note": "It rests on a trapped carrier's orbital in r²SCAN. It was also given starting structures that our other runs suggested, which other members may have lacked.", "r²SCAN": 2.13, "HSE06": 2.07, "DD-RSH-CAM": 3.0}], "agreement": {"margin": 0.05, "all methods": {"on_each_member's_sign": {"agree": 8, "disagree": 0}, "on_each_pair's_order": {"agree": 13, "disagree": 2, "too_close_to_tell": 13}}, "DD-RSH-CAM against HSE06": {"on_each_member's_sign": {"agree": 8, "disagree": 0}, "on_each_pair's_order": {"agree": 14, "disagree": 1, "too_close_to_tell": 13}, "mean_difference": 0.666, "mean_absolute_difference_as_percent_of_the_mean_size": 36.4, "mean_absolute_difference_in_changes_between_members_as_percent_of_their_mean_size": 44.8}, "r²SCAN against HSE06": {"on_each_member's_sign": {"agree": 7, "disagree": 0}, "on_each_pair's_order": {"agree": 7, "disagree": 1, "too_close_to_tell": 13}, "mean_difference": -0.0814, "mean_absolute_difference_as_percent_of_the_mean_size": 4.8, "mean_absolute_difference_in_changes_between_members_as_percent_of_their_mean_size": 116.4}}}, {"quantity": "formation energy from the elements at 0 K, with the Fermi level in mid-gap, in eV", "methods_and_checks": ["The guest comes from its element at 0 K, and any atom that it replaces returns to its own, so no compound limits their chemical potentials. The Fermi level is in the middle of HSE06's gap, and each method has its own lowest charge there. The elements have r²SCAN's structures and magnetic orders in each method, but for weak moments and moves worth under 0.05 eV, and any change that r²SCAN found in a larger supercell is added in each. Unless it's noted otherwise, the r²SCAN and rev-vdW-DF2 values are VASP's, shifted by our DFT code's difference from it on single points in r²SCAN. The HSE06 value comes from the same code and supercells as its levels, with no dispersion forces. The rev-vdW-DF2 value comes from single points in VASP on r²SCAN's structures and spins, at each charge within 0.5 eV of the lowest in r²SCAN. HSE06's and rev-vdW-DF2's formation energies haven't been checked against measurements."], "members": [{"member": "HfS2 (P-3m1)", "note": "HSE06's value rests on elemental Hf, and a hybrid is poorly suited to a metal with partly filled d bands.", "r²SCAN+rVV10": 4.88, "HSE06": 5.07, "rev-vdW-DF2": 4.32}, {"member": "HfZrO4 (Cmmm)", "note": "HSE06's value rests on elemental Hf, and a hybrid is poorly suited to a metal with partly filled d bands.", "r²SCAN": 8.06, "HSE06": 8.1, "rev-vdW-DF2": 7.47}, {"member": "HfZrO4 (P-1)", "note": "HSE06's value rests on elemental Hf, and a hybrid is poorly suited to a metal with partly filled d bands.", "r²SCAN": 8.43, "HSE06": 8.46, "rev-vdW-DF2": 7.83}, {"member": "HfZrO4 (P2_1)", "note": "HSE06's value rests on elemental Hf, and a hybrid is poorly suited to a metal with partly filled d bands.", "r²SCAN": 8.12, "HSE06": 8.16, "rev-vdW-DF2": 7.52}, {"member": "HfO2 (P2_1/c)", "note": "HSE06's value rests on elemental Hf, and a hybrid is poorly suited to a metal with partly filled d bands.", "r²SCAN": 8.35, "HSE06": 8.46, "rev-vdW-DF2": 7.83}, {"member": "HfO2 (Pca2_1)", "note": "HSE06's value rests on elemental Hf, and a hybrid is poorly suited to a metal with partly filled d bands.", "r²SCAN": 8.0, "HSE06": 8.13, "rev-vdW-DF2": 7.48}, {"member": "HfO2 (P4_2/nmc)", "note": "HSE06's value rests on elemental Hf, and a hybrid is poorly suited to a metal with partly filled d bands.", "r²SCAN": 7.83, "HSE06": 7.95, "rev-vdW-DF2": 7.32}, {"member": "HfSiO4 (I4_1/amd)", "note": "HSE06's value rests on elemental Hf, and a hybrid is poorly suited to a metal with partly filled d bands. It was also given starting structures that our other runs suggested, which other members may have lacked.", "r²SCAN": 8.2, "HSE06": 8.22, "rev-vdW-DF2": 7.84}], "agreement": {"margin": 0.1, "all methods": {"on_each_member's_sign": {"agree": 8, "disagree": 0}, "on_each_pair's_order": {"agree": 20, "disagree": 0, "too_close_to_tell": 8}}, "rev-vdW-DF2 against HSE06": {"on_each_member's_sign": {"agree": 8, "disagree": 0}, "on_each_pair's_order": {"agree": 20, "disagree": 0, "too_close_to_tell": 8}, "mean_difference": -0.618, "mean_absolute_difference_as_percent_of_the_mean_size": 7.9, "mean_absolute_difference_in_changes_between_members_as_percent_of_their_mean_size": 10.2}, "r²SCAN against HSE06": {"on_each_member's_sign": {"agree": 7, "disagree": 0}, "on_each_pair's_order": {"agree": 15, "disagree": 0, "too_close_to_tell": 6}, "mean_difference": -0.07, "mean_absolute_difference_as_percent_of_the_mean_size": 0.9, "mean_absolute_difference_in_changes_between_members_as_percent_of_their_mean_size": 24.8}}}]}